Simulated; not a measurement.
{"formula": "LiBaYO3", "space_group": "Cmcm", "property": "relaxed structure and formation energy", "method": {"name": "r²SCAN", "program": "dft", "known_error": "On oxides and halides in our tests, it missed measured formation enthalpies by 0.07 eV per atom and volumes by 1% on average. Its competing phases and elements may have used any of our builds. Put on one zero, their energies agreed within 0.13 meV per atom in nine of ten, but about one magnetic run in fifty ended in another state."}, "notes": ["A learned potential took the relaxation's first steps, and DFT finished it. No distortion of lower symmetry was looked for, except any that an order of spins or orbitals brings, so the crystal may be unstable against one.", "The hull is built from a list of measured and predicted phases of these elements, in the same method. Most of those were relaxed by a learned potential and then loosely by DFT, which in a few left the potential's cell as it was.", "In our tests the cohesive energies of 22 transition metals missed by 0.4 eV per atom on average, and a compound carries its elements' errors in proportion.", "A label such as O1 counts that element's sites, in the structure's order.", "The formation energy is relative to bcc Li, bcc Ba, hcp Y (ferromagnetic in r²SCAN, unlike the real metal; the moments lower that metal by about 40 meV per Y atom) and O₂ molecules.", "Our list of phases has no other structure of this formula, so none was compared.", "The gap in r²SCAN is typically 20 to 30% too narrow, by our tests."], "values": {"formation_energy_eV_per_atom": -3.059, "energy_above_hull_meV_per_atom": 0, "cohesive_energy_eV_per_atom": 5.77, "band_gap_eV": 3.59, "gap_is_direct": false, "least_direct_gap_eV": 3.78, "density_g_per_cm3": 5.32, "volume_Å3_per_atom": 14.63, "magnetic_order": "none", "dimensions_of_bonding": 3, "is_polar": false, "nearest_neighbours_Å": {"Li–O": 1.89, "Y–O": 2.27, "Ba–O": 2.76}, "neighbours": {"Li": "4 O (2 at 1.89 and 2 at 2.02 Å) [LiO₄ tetrahedron, angles 106 to 119°]", "Ba": "8 O (2 at 2.76, 4 at 2.86 and 2 at 3.09 Å) [1 more O at 3.64 Å]", "Y": "6 O (2 at 2.27 and 4 at 2.30 Å) [YO₆ octahedron, angles 81 to 99°]", "O1": "2 Li at 2.02 Å (119° apart), 2 Y at 2.27 Å and 2 Ba at 2.76 Å", "O2": "1 Li at 1.89 Å, 2 Y at 2.30 Å and 3 Ba (2 at 2.86 and 1 at 3.09 Å)"}, "shortest_distances_of_other_pairs_Å": {"Li–Y": 2.81, "Li–Ba": 3.15, "Li–Li": 3.49, "Ba–Ba": 3.49, "Y–Y": 3.49, "Ba–Y": 3.7}, "lowest_mixture_of_other_formulas": [{"formula": "BaY2O4", "space_group": "Pnma", "share_of_atoms": 0.583, "formation_energy_eV_per_atom": -3.585, "structure_is_from": "the Materials Project"}, {"formula": "Li2O", "space_group": "Fm-3m", "share_of_atoms": 0.25, "formation_energy_eV_per_atom": -1.982, "structure_is_from": "the Materials Project"}, {"formula": "BaO", "space_group": "Fm-3m", "share_of_atoms": 0.167, "formation_energy_eV_per_atom": -2.759, "structure_is_from": "the Materials Project"}], "energy_above_that_mixture_meV_per_atom": -12}, "structure": {"cell": {"a": 3.493, "b": 11.557, "c": 8.696}, "sites": [["Li", "4c", 0, 0.4677, 0.25], ["Ba", "4c", 0, 0.7408, 0.25], ["Y", "4a", 0, 0, 0], ["O", "4c", 0, 0.056, 0.25], ["O", "8f", 0, 0.3802, 0.0668]], "relaxed_in": "r²SCAN", "before_relaxation": {"source": "a calculated one from the Alexandria database", "space_group": "Cmcm", "cell": {"a": 3.534, "b": 11.687, "c": 8.785}, "sites": [["Li", "4c", 0, 0.4688, 0.25], ["Ba", "4c", 0, 0.7409, 0.25], ["Y", "4a", 0, 0, 0], ["O", "4c", 0, 0.0572, 0.25], ["O", "8f", 0, 0.3805, 0.0664]]}}, "notes_on_the_results": {"notes": ["Through its 4 O, Li shares edges with 3 Ba and 4 Y, and corners with 2 Li (Li–O–Li 119°) and 4 Ba. Through its 8 O, Ba shares faces with 2 Ba, edges with 3 Li, 4 Ba and 6 Y, and corners with 4 Li and 4 Y. Through its 6 O, Y shares edges with 4 Li, 6 Ba and 2 Y, and corners with 4 Ba and 2 Y (Y–O–Y 147°).", "The relaxed crystal is itself among the listed phases, one from Alexandria.", "No moments survive from a start with parallel spins.", "The band gap is indirect, from Γ to the zone-boundary point k = (0, 1, 0). The least direct gap lies at the zone-boundary point k = (0, 1, 0). Here k is in the reciprocal axes of the conventional cell."]}, "run_times": {"relaxation_and_ground_state": ["The learned potential PET-MAD, first guess at the structure, which DFT may not use (12 atoms): 15 s on 4 vCPUs (AMD EPYC).", "r²SCAN single point, 2 runs (12 atoms): 12 s (81 k-points, spin-polarised) and 14 s (288 k-points) on 4 vCPUs (AMD EPYC).", "r²SCAN relaxation (12 atoms, 81 k-points, 5 steps): 14 s on 4 vCPUs (AMD EPYC).", "r²SCAN single point with band energies, 2 runs (12 atoms, 81 k-points): 9 s (bands at 15 k-points) and 15 s (bands at 82 k-points) on 4 vCPUs (AMD EPYC).", "Together these used 5.3 vCPU-minutes."]}}